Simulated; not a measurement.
{"formula": "Ag2SeO3", "space_group": "P2_1/c", "property": "point defect", "of": {"defect": "Ca on Ag's site", "site": ["Ag", "4e", 0.2293, 0.0848, 0.1271]}, "method": {"name": "r²SCAN supercell at one k-point, searched from several starting structures in PBEsol, corrected for its size, and set against HSE06's band edges", "program": "VASP 6.6.1, with our DFT code for the band edges and the permittivity, and pydefect 0.10.1 for the correction", "known_error": "Twenty donors' levels were 0.15 eV from measured ones on average, but the seven deeper than 0.1 eV were 0.4 off and the worst 1.4; formation energies were 0.5 eV off for Schottky and Frenkel pairs, nearly all in halides, and a like calculation of neutral oxygen vacancies was 0.8 eV off."}, "notes": ["Charges from +1 to −1 were calculated, in a supercell of 96 atoms whose images lie 11.9 Å apart. There, at one mean-value k-point, away from Γ, VASP relaxed eleven defect structures with PBEsol, and then, with r²SCAN, the best at each charge that the defect held. A relaxation stops, often at its first step in the second functional, once it is predicted to gain under 4 meV more in the first or 8 meV in the second, and that gain is counted. One that runs out of steps may have up to 50 meV left. The size correction (after Kumagai and Oba) uses a static permittivity of 8.4 to 11.7 by axis. Of two sites it is on the one that is lowest at a charge of +1, by 0.26 eV in PBEsol. Its other charges were started only there, and on another site its levels may differ.", "Only the nearest neighbours are listed, so longer bonds may be left out.", "The remaining notes are on the crystal's structure and ground state.", "r²SCAN puts Cu's and Ag's filled d levels too high, so such a compound's gap is typically 0.8 to 1.5 eV too narrow, and can close."], "caution": "Some of these results are doubtful; see the notes after them.", "structure": {"cell": {"a": 4.821, "b": 10.358, "c": 6.986, "beta": 89.7}, "sites": [["Ag", "4e", 0.2293, 0.0848, 0.1271], ["Ag", "4e", 0.2217, 0.7492, 0.0965], ["Se", "4e", 0.2515, 0.0924, 0.6578], ["O", "4e", 0.1034, 0.6064, 0.8557], ["O", "4e", 0.2739, 0.5347, 0.313], ["O", "4e", 0.3124, 0.2186, 0.812]], "relaxed_in": "r²SCAN", "starting_structure": "a calculated one from the Materials Project"}, "values": {"stable_charges": null, "transition_levels": null, "formation_energy_with_fermi_level_at_valence_band_top_eV": null, "formation_energy_with_fermi_level_in_mid_gap_eV": null}, "ground_state": {"method": "r²SCAN", "program": "our DFT code", "energy_above_hull_meV_per_atom": 0, "magnetic_order": "none"}, "notes_on_the_results": {"notes": ["The band edges are HSE06's, by our DFT code, 3.3 eV apart. Aligned by the mean electrostatic potential, HSE06's valence-band top lies 0.82 eV below r²SCAN's, and its conduction-band bottom 0.35 eV above r²SCAN's, whose gap is 2.18 eV with the supercell's settings. Unless it is said below, a deep level stays put while those edges move, so its depth changes by that edge's shift.", "The defect's levels aren't settled, since at a charge of −1 the whole cell rearranged. Started from the same rearrangement, the perfect supercell gains nothing that matters in PBEsol, so the rearrangement is the defect's own, and reaches too far for this cell.", "The study goes on without counting those runs of the defect, so none of the numbers below is settled. That leaves no calculated state at a charge of −1, though one there may be stable. It may lie far lower, so any formation energy below may be far too high, and any charge beyond those that were calculated is a guess. As the Fermi level rises through the gap, the defect's charge goes from +1 to 0. (+1/0) isn't settled: at a charge of 0, the search for a trapped electron found only one that has at most a quarter of its orbital on any one atom, and whose depth this method can't give. Such a carrier can still be a small polaron that one atom shares with its neighbours. By r²SCAN or r²SCAN+rVV10, with the self-interaction taken out, most that we examined had over two thirds of their orbital on seven atoms. It isn't known whether the defect can turn negative.", "At a charge of +1, it has 6 O at 2.33 to 2.46 Å, where Ag had 6 O at 2.45 to 2.63 Å.", "Formation energy, not settled: 1.11 eV with the Fermi level in mid-gap (−0.57 eV at the valence-band top and 2.65 eV or less at the conduction-band bottom), with chemical potentials, counted from the elements at 0 K, of −6.88 eV for Ca and 0.00 eV for Ag, in equilibrium with elemental Ag, solid Ag₂Se from the Materials Project and solid Ca₂(Se₂O₅)(SeO₃) from the Materials Project. By these energies the crystal can't form from O₂ at 1000 K and 1 bar (−1.10 eV for O), so the growth that needs the least of that gas is taken, whether or not it is the best. Where the energy is below zero, the defect would form until it had moved the Fermi level.", "At a charge of −1 at least one starting structure didn't settle, or rearranged the whole cell, and is left out.", "These further numbers aren't settled. A state at a charge of −1 isn't counted, since the whole cell rearranged. If it is counted, then by r²SCAN's own states, at +1 and −1, (+1/−1) lies 0.51 eV below the conduction-band bottom. At a charge of 0 the search for a trapped electron found one that is bound by 0.63 eV, but only 16% of it lies on its leading atom. The distortion that traps the electron costs 0.83 eV, so that its light would peak at 1.89 eV."]}, "run_times": {"this_property": ["Our DFT code, r²SCAN single point (24 atoms, 36 k-points): 17 s on 4 vCPUs (AMD EPYC).", "Our DFT code, HSE06 single point with band energies (24 atoms, 45 k-points, bands at 3 k-points): 5.8 min on 16 vCPUs (AMD EPYC).", "Our DFT code, r²SCAN single point with band energies (24 atoms, 72 k-points, bands at 4 k-points): 13 s on 16 vCPUs (AMD EPYC).", "Our DFT code, r²SCAN DFPT Γ-point phonons, permittivity and Born charges with their ground state (24 atoms, 48 k-points, further k-points of its own for the field's response): 2.4 min on 16 vCPUs (AMD EPYC).", "pydefect, finite-size charge corrections, 14 runs: 2 to 4 s each on 4 vCPUs (AMD EPYC), summing to 42 s.", "Its runs, timed or not, include those on the perfect crystal, and any on an element, but not those behind its hull of competing phases."]}}